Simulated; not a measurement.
{"formula": "RhGa", "space_group": "Pm-3m", "property": "relaxed structure and ground state", "method": {"name": "r²SCAN", "program": "VASP 6.6.1", "in_general": "The crystal is relaxed with density functional theory in VASP, a plane-wave PAW code, using r²SCAN, a meta-GGA functional, with spin. DFT starts from a learned potential's guess (PET-MAD or PET-OMat) where that lies near the starting structure, and from the starting structure too where the guess goes far. A few collinear magnetic orders are tried wherever a moment survives, and the relaxation keeps the starting symmetry unless such an order lowers it. All this is at 0 K, for perfectly ordered crystals, without zero-point energy, spin–orbit coupling, a Hubbard U or long-range dispersion forces. VASP gives the energies, forces and stresses, and our own optimiser moves the atoms and the cell, with the stress corrected for the finite cutoff."}, "structure": {"cell": {"a": 3.004}, "sites": [["Rh", "1a", 0, 0, 0], ["Ga", "1b", 0.5, 0.5, 0.5]], "relaxed_in": "r²SCAN", "starting_structure": "a measured one from the Crystallography Open Database", "before_relaxation": {"space_group": "Pm-3m", "cell": {"a": 3.003}, "sites": [["Rh", "1a", 0, 0, 0], ["Ga", "1b", 0.5, 0.5, 0.5]]}}, "values": {"volume_Å3_per_atom": 13.56, "density_g_per_cm3": 10.57, "formation_energy_eV_per_atom": -0.72, "cohesive_energy_eV_per_atom": 4.85, "band_gap_eV": 0.0, "magnetic_order": "none"}, "measured": ["Measured at an unlisted temperature: a = 3.003 Å (Schulz et al., Journal of Phase Equilibria, 1991; COD 1540930). The relaxed volume is 0.1% larger."], "notes_on_the_results": {"notes": ["Relaxed RhGa: space group Pm-3m, 2 atoms in the primitive cell, 13.56 Å³ per atom, 10.57 g/cm³", "Neighbours: Rh has 8 Ga at 2.60 Å and 6 Rh at 3.00 Å. Ga has 8 Rh at 2.60 Å and 6 Ga at 3.00 Å.", "Formation energy: −0.720 eV per atom, from fcc Rh (space group Fm-3m) and α-Ga (space group Cmce).", "Cohesive energy: 4.85 eV per atom, from free atoms. The elements' own are Rh 5.42, Ga 2.84. These all leave out spin–orbit coupling, which usually lowers a free atom's energy more than a bound one's, and so would probably lower the crystal's cohesive energy by up to about 0.13 eV per atom.", "Magnetism: no moments. No lower state came from starting with parallel spins. The first, coarse run had moments, which died in the relaxation.", "Band gap (r²SCAN): none, so it is a metal. The density of states at the Fermi level, averaged over about 0.1 eV, is 0.31 per eV per atom."]}, "run_times": {"this_calculation": ["VASP, r²SCAN single point, 3 runs (2 atoms, light settings): from 19 s (256 k-points, spin-polarised) to 38 s (1,458 k-points, spin-polarised) on 4 vCPUs, summing to 76 s.", "The learned potential PET-OMat, finite-difference Hessian to precondition DFT's relaxation, 3 runs (2 atoms): 7 to 10 s each on 4 vCPUs (Intel Xeon), summing to 25 s.", "VASP, r²SCAN relaxation, 3 runs (2 atoms, 2 steps): from 64 s (4,000 k-points) to 78 s (13×13×13 k-mesh, spin-polarised) on 4 vCPUs (Intel Xeon), summing to 3.5 min.", "VASP, r²SCAN single point with band energies (2 atoms, 1,458 k-points, bands at 146 k-points): 40 s on 4 vCPUs (Intel Xeon).", "Together these used 24 vCPU-minutes."]}}